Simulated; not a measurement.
{"formula": "CsBr", "space_group": "Pm-3m", "property": "sound speeds, the Debye temperature, and rough estimates of the thermal conductivity", "method": {"name": "Christoffel's equation for sound, starting from the crystal as relaxed in AM05", "program": "VASP 6.6.1", "run_in": "AM05", "by_quantity": ["Debye temperature, longitudinal speed of sound, transverse speed of sound: AM05, from the elastic constants"], "in_general": "The elastic constants, from strained cells in the ground state's own method, give the speeds and the Debye temperature. Cahill's model gives the conductivity of a glass, and Slack's formula a rough one for the crystal, with no scattering calculated and the anharmonicity guessed from Poisson's ratio. In our test on 51 measured crystals, with r²SCAN's elastic constants, Slack's was typically off by a factor of 2.6, either way. The ground state's own program gives the stresses. Our own scripts fit the elastic constants to them, and apply the published formulas."}, "values": {"longitudinal_sound_speed_of_a_polycrystal_in_km/s": 2.21, "shear_sound_speed_of_a_polycrystal_in_km/s": 1.26, "Debye_mean_of_the_sound_speeds_in_km/s": 1.38, "highest_sound_speed_in_any_direction_in_km/s": 2.5, "lowest_sound_speed_in_any_direction_in_km/s": 1.07, "acoustic_impedance_of_a_polycrystal_in_MRayl": 9.6, "Debye_temperature_from_the_elastic_constants_in_K": 119, "least_lattice_thermal_conductivity_at_300_K_by_Cahill's_model_in_W/(m_K)": 0.22, "lattice_thermal_conductivity_at_300_K_by_Slack's_formula_in_W/(m_K)": 1.8}, "structure": {"cell": {"a": 4.339}, "sites": [["Cs", "1a", 0, 0, 0], ["Br", "1b", 0.5, 0.5, 0.5]], "relaxed_in": "AM05", "starting_structure": "a measured one from the Crystallography Open Database"}, "notes_on_the_results": {"notes": ["Sound, from the elastic constants by VASP's AM05: in a polycrystal 2.21 km/s lengthwise and 1.26 in shear, from a bulk modulus of 12.0 GPa, a shear modulus of 6.9 GPa and a density of 4.33 g/cm³. Its acoustic impedance is 9.6 MRayl.", "The three waves' speeds in km/s are 2.50, 1.07 and 1.07 along a. Over all directions they range from 1.07 to 2.50.", "Debye temperature: 119 K, from a mean speed of 1.38 km/s, which is over the single crystal's directions and weights the slowest waves most.", "Cahill's model gives 0.22 W/(m K) at 300 K for the conductivity that its lattice would have as a glass, which is roughly the least that it could have.", "Slack's formula gives 1.8 W/(m K) at 300 K, for 2 atoms in the primitive cell and a Grüneisen parameter of 1.54, which is only guessed from Poisson's ratio, 0.26. No scattering of phonons was calculated."]}, "run_times": {"this_calculation": ["The learned potential PET-OMat, finite-difference Hessian to precondition DFT's relaxation, 2 runs (2 atoms): 1 s each on 4 vCPUs (AMD EPYC).", "VASP, AM05 relaxation in a fixed cell for the elastic constants, 2 runs (2 atoms, 256 k-points, 1 step): 17 to 18 s each on 16 vCPUs (AMD EPYC).", "Together these used 9.5 vCPU-minutes."]}}